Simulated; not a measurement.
{"formula": "YCuSn2", "space_group": "P4/nmm", "property": "plasma frequency and Fermi velocity", "method": {"name": "r²SCAN", "program": "The DFT code and BoltzTraP2 26.3.1", "known_error": "In our tests on 28 metals, its plasma frequencies missed the measured ones by 13% in the median and were mostly too high, most of all in the magnets Fe and FeSn, at 1.7 and 2.6 times the measured."}, "notes": ["BoltzTraP2 interpolated the bands from 1903 irreducible k-points. The sums over the Fermi surface are at 300 K, without spin–orbit coupling. The plasma frequency is Drude's, unscreened. All electrons are taken to have one mean free path λ, which isn't calculated. Correlations that make electrons heavier are left out.", "The remaining notes are on the crystal's structure and ground state.", "r²SCAN puts grey tin, the reference for Sn, about 0.1 eV per atom too far below white tin, the metal (against the real difference in Mehl et al., arXiv:2010.07168). So a metal's formation energy can be about 0.1 eV too high for each Sn atom, as our fit to measured intermetallics also finds, with a wide scatter. That changes its energy above the hull only where elemental Sn is a competing phase."], "structure": {"origin_choice": 2, "cell": {"a": 4.351, "c": 9.475}, "sites": [["Y", "2c", 0.25, 0.25, 0.236], ["Cu", "2a", 0.75, 0.25, 0], ["Sn", "2b", 0.75, 0.25, 0.5], ["Sn", "2c", 0.25, 0.25, 0.8413]], "relaxed_in": "r²SCAN", "starting_structure": "a calculated one from the Alexandria database"}, "values": {"plasma_frequency_eV": 4.85, "rms_fermi_velocity_1e5_m_per_s": 6.55, "resistivity_times_mean_free_path_1e-16_ohm_m2": 15.0, "lowest_plasma_frequency_eV": 2.87, "highest_plasma_frequency_eV": 5.58, "resistivity_times_mean_free_path_along_best_axis_1e-16_ohm_m2": 11.6, "resistivity_times_mean_free_path_along_worst_axis_1e-16_ohm_m2": 34.9}, "ground_state": {"method": "r²SCAN", "program": "dft", "energy_above_hull_meV_per_atom": 32, "magnetic_order": "none"}, "notes_on_the_results": {"notes": ["The plasma frequency is 5.58 eV in the ab plane and 2.87 along c, with a root mean square of 4.85. On their own k-mesh, these sums have 0.47 states per eV and atom at the Fermi level.", "The resistivity times λ is 11.6 × 10⁻¹⁶ Ω m² in the ab plane and 34.9 along c, with a harmonic mean of 15.0."]}, "run_times": {"this_property": ["r²SCAN single point with band energies, 2 runs (8 atoms, 294 k-points): 19 s (bands at 56 k-points) and 19 s (bands at 126 k-points) on 4 vCPUs (AMD EPYC).", "r²SCAN single point with band energies, 8 runs (8 atoms, 294 k-points): from 10 s (bands at 320 k-points) to 20 s (bands at 951 k-points) on 16 vCPUs (AMD EPYC), summing to 1.9 min.", "BoltzTraP2, band interpolation and Boltzmann transport, 5 runs (8 atoms, 5 bands): from 5 s (56 irreducible k-points) to 29 s (1,903 irreducible k-points) on 4 vCPUs (AMD EPYC), summing to 57 s.", "Together these used 36 vCPU-minutes."]}}